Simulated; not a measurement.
{"formula": "CrRh5Zn4", "space_group": "P4/mmm", "property": "orbital make-up of the electronic states", "method": {"name": "r²SCAN, with Löwdin's projections of the states", "program": "our DFT code", "known_error": "In our tests on 61 crystals, our DFT code and VASP agreed within 0.05 eV on a centre and 1 point on a share nine times in ten, but another choice of orbitals often changes a share by 10 to 60% of itself, and typically moves a centre by 0.1 eV, or by 0.3 for an early metal's d and 0.7 for a metal's p."}, "notes": ["Our DFT code projects the states on free atoms' orbitals, made orthogonal by Löwdin's method, and our own script averages over energy, so counts and shares are approximate.", "A shell's centre is the mean energy of the middle 80% of its filled states, over all its element's atoms, and its marks are the means around their 10% and 90% points. Its count includes its share of the bonds, so a formally empty shell has one too.", "In our tests against measurement (in arXiv:1505.05245 and arXiv:2007.11150), r²SCAN put the d states of Zn and Cd 1.6 to 3.2 eV too high.", "Energies are from the Fermi level, and states are counted down to −12 eV, or −17 for Cr 3d and Zn 3d. A shell may have gaps between its marks, so its centre is a mean and needn't be a level. Weight in a distant band can pull a mark far out, and the centre too.", "Densities of states are of both spins, and are converged to about 5%, except beside narrow peaks and in dips. Those at the Fermi level are averaged over about 0.1 eV, so beside a steep edge they take in its tail.", "The rest of the states lies in shells that aren't named, such as most elements' outer s, or in no orbital, as between the atoms. Most metals' empty p shells aren't projected on, so their neighbours' counts and shares take in part of that weight.", "The remaining notes are on the crystal's structure and ground state.", "r²SCAN puts the magnetic metals Cr, Fe and Co too low in energy beside many of their compounds, so one that has been made can seem unstable, most of all where that element is among its competing phases.", "r²SCAN can give a metal moments that are too large, or that the real one lacks, and can choose the wrong order."], "structure": {"cell": {"a": 2.984, "c": 14.993}, "sites": [["Cr", "1a", 0, 0, 0], ["Rh", "1d", 0.5, 0.5, 0.5], ["Rh", "2h", 0.5, 0.5, 0.0998], ["Rh", "2h", 0.5, 0.5, 0.3004], ["Zn", "2g", 0, 0, 0.2031], ["Zn", "2g", 0, 0, 0.4006]], "relaxed_in": "r²SCAN", "starting_structure": "a calculated one from the Alexandria database"}, "values": {"filled_shells": {"Cr 3d": {"electrons_per_atom": 4.8, "centre_eV": -2.29, "lower_mark_eV": -4.4, "upper_mark_eV": -0.5}, "Rh 4d": {"electrons_per_atom": 8.6, "centre_eV": -2.26, "lower_mark_eV": -4.8, "upper_mark_eV": -0.6}, "Zn 3d": {"electrons_per_atom": 10.0, "centre_eV": -6.8, "lower_mark_eV": -7.2, "upper_mark_eV": -5.8}}, "states_at_the_fermi_level_per_eV_per_atom": 0.53, "mean_states_per_eV_per_atom_in_ranges_from_the_fermi_level": {"−1.5 to 0 eV": 1.21, "−0.3 to 0 eV": 0.57, "0 to 0.3 eV": 0.47, "0 to 1.5 eV": 0.36}, "shares_at_the_fermi_level_percent": {"Rh 4d": 66, "Cr 3d": 14, "Zn 3d": 1, "the rest": 19}, "states_at_the_fermi_level_per_eV_per_atom_of_its_element": {"Cr 3d": 0.73, "Rh 4d": 0.69, "Zn 3d": 0.019}}, "ground_state": {"method": "r²SCAN", "program": "our DFT code", "energy_above_hull_meV_per_atom": 17, "magnetic_order": "antiferromagnetic"}, "notes_on_the_results": {"notes": ["Within 1.5 eV of the Fermi level the density of states, per eV and atom and averaged over about 0.1 eV, is highest (1.69) at −0.60 eV. Within 1.5 eV of the Fermi level it is lowest (0.17) at +1.20 eV."]}, "run_times": {"this_property": ["Our DFT code, r²SCAN single point with density of states (20 atoms, 9×9×9 k-mesh, 16×16×16 k-mesh for the density of states, spin-polarised): 2.1 min on 16 vCPUs (AMD EPYC)."]}}